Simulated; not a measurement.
{"material": "amorphous Y₀.₆Dy₀.₄O₁.₅ on 4H-SiC", "family": "amorphous insulators on GaN and silicon carbide", "design": {"channel": "4H-SiC", "host": "Y", "guest": "Dy", "share": 0.4, "nitrogen": 0}, "what": "one periodic stack of partly crystallised Y₀.₆Dy₀.₄O₁.₅ and 4H-SiC(0001), with two interfaces", "formula": "Dy15Y23C120H24O69Si120", "method": "Quenched from the melt with the learned potential PET-MAD, and partly relaxed in r²SCAN (our DFT code) with the channel's inner planes held. The barriers use this stack's line-up, HSE06 edges for the channel, and dielectric-dependent PBE0 edges for the vibrating glass. The channel is two mirrored halves, whose backs are capped with hydrogen and face each other across a gap.", "check_against_measurements": {"summary": "Barriers for holes were compared with 18 photoemission values from three groups, mostly of simple oxides on GaN. A change of insulator within one group's values was 0.63 eV off, against 1.03 eV for predicting no change, but among the metal oxides alone it was hardly better than predicting no change. Barriers for electrons failed the same check (1.6 eV off, no better than no change), and oxynitrides, the interface's own dipole and the other properties are unchecked.", "properties": {"barrier for holes": {"bar": "missed, with an error in a change of 0.63 eV, where 0.5 was allowed and predicting no change gives 1.03", "least_change_taken_as_resolved": "0.65 eV"}}, "failed": {"barrier for electrons": "an error in a change of 1.63 eV, against a bar of 0.50 and 1.60 for predicting no change"}}, "known_limit": "Against 12 measured cases on GaN and SiC, ten of this method's conduction edges were within about 0.8 eV, as often high as low. MgO's was about 3 eV too low, and that of an oxide of Al and Ti 1.5 eV too high. So a change in the barrier for electrons between insulators was no better than predicting none. Where our DFT code holds a lanthanide's 4f shell in the core, it uses pslibrary's PAW files with an added f projector. That projector was set by agreement with VASP, so a repeat in VASP isn't wholly independent.", "caveats": ["The learned potential treated Dy as Y. DFT has Dy with its 4f shell in the core, so the edges leave out any 4f levels.", "By our own rule, a cell is partly crystallised if its cations' strongest Bragg peak is over half a perfect crystal's. Glassy ones have 0.15 to 0.4 of it, and some lie between.", "The hybrid's gaps of these glasses can miss those of real films by about 2 eV either way. Silica's is 9.9 eV against a measured 8.9 (Afanas'ev and Stesmans, 2000), and MgO's barriers on GaN are 2.3 eV for holes and 0.1 for electrons, against a measured 1.2 and 2.8 (Supardan and colleagues, 2019)."], "caution": "Some of these results are doubtful; see the notes after them.", "quench_ps": 13.8, "partly_crystallised": true, "strongest_bragg_peak_of_the_cations": 0.799, "barriers_ev": {"electrons": 0.061, "holes": 2.301}, "r2scan_gap_at_one_k_point_ev": 1.376, "largest_force_left_ev_angstrom": 0.076, "structure_from_learned_potential": {"lattice_angstrom": [[9.228, 5.328, 0.0], [-9.228, 5.328, 0.0], [0.0, 0.0, 45.189]], "sites_fractional": [["Si", 0.9969, 0.4987, 0.6064], ["Si", 0.1638, 0.8332, 0.6065], ["Si", 0.9979, 0.9992, 0.6073], ["Si", 0.1616, 0.3338, 0.6077], ["Si", 0.3294, 0.6666, 0.6062], ["Si", 0.3304, 0.1663, 0.6068], ["Si", 0.4997, 0.4945, 0.6069], ["Si", 0.6608, 0.8257, 0.6071], ["Si", 0.4979, 0.997, 0.606], ["Si", 0.6654, 0.3272, 0.608], ["Si", 0.8286, 0.6608, 0.6071], ["Si", 0.829, 0.1607, 0.6062], ["C", 0.1634, 0.6661, 0.5925], ["C", 0.3311, 0.9991, 0.5929], ["C", 0.1638, 0.167, 0.5933], ["C", 0.332, 0.4985, 0.5939], ["C", 0.4974, 0.8306, 0.5924], ["C", 0.4994, 0.3293, 0.5931], ["C", 0.664, 0.6622, 0.5928], ["C", 0.8296, 0.9944, 0.5932], ["C", 0.6644, 0.163, 0.5925], ["C", 0.8297, 0.4961, 0.593], ["C", 0.996, 0.8309, 0.5934], ["C", 0.9959, 0.331, 0.5929], ["Si", 0.166, 0.6667, 0.5507], ["Si", 0.3329, 1.0, 0.5509], ["Si", 0.1661, 0.1669, 0.5511], ["Si", 0.3331, 0.4996, 0.5513], ["Si", 0.4997, 0.8329, 0.5507], ["Si", 0.5001, 0.3327, 0.5511], ["Si", 0.6663, 0.6659, 0.5509], ["Si", 0.8327, 0.9988, 0.5511], ["Si", 0.6663, 0.1664, 0.5508], ["Si", 0.8324, 0.4992, 0.551], ["Si", 0.9991, 0.8329, 0.5511], ["Si", 0.9993, 0.3329, 0.5509], ["C", 0.1667, 0.5, 0.5369], ["C", 0.3333, 0.8333, 0.5369], ["C", 0.1667, 1.0, 0.5369], ["C", 0.3333, 0.3333, 0.5369], ["C", 0.5, 0.6667, 0.5369], ["C", 0.5, 0.1667, 0.5369], ["C", 0.6667, 0.5, 0.5369], ["C", 0.8333, 0.8333, 0.5369], ["C", 0.6667, 1.0, 0.5369], ["C", 0.8333, 0.3333, 0.5369], ["C", 0.0, 0.6667, 0.5369], ["C", 0.0, 0.1667, 0.5369], ["Si", 0.1667, 0.5, 0.495], ["Si", 0.3333, 0.8333, 0.495], ["Si", 0.1667, 1.0, 0.495], ["Si", 0.3333, 0.3333, 0.495], ["Si", 0.5, 0.6667, 0.495], ["Si", 0.5, 0.1667, 0.495], ["Si", 0.6667, 0.5, 0.495], ["Si", 0.8333, 0.8333, 0.495], ["Si", 0.6667, 1.0, 0.495], ["Si", 0.8333, 0.3333, 0.495], ["Si", 0.0, 0.6667, 0.495], ["Si", 0.0, 0.1667, 0.495], ["C", 0.1667, 0.6667, 0.481], ["C", 0.3333, 0.0, 0.481], ["C", 0.1667, 0.1667, 0.481], ["C", 0.3333, 0.5, 0.481], ["C", 0.5, 0.8333, 0.481], ["C", 0.5, 0.3333, 0.481], ["C", 0.6667, 0.6667, 0.481], ["C", 0.8333, 0.0, 0.481], ["C", 0.6667, 0.1667, 0.481], ["C", 0.8333, 0.5, 0.481], ["C", 0.0, 0.8333, 0.481], ["C", 0.0, 0.3333, 0.481], ["Si", 0.1667, 0.6667, 0.4393], ["Si", 0.3333, 0.0, 0.4393], ["Si", 0.1667, 0.1667, 0.4393], ["Si", 0.3333, 0.5, 0.4393], ["Si", 0.5, 0.8333, 0.4393], ["Si", 0.5, 0.3333, 0.4393], ["Si", 0.6667, 0.6667, 0.4393], ["Si", 0.8333, 0.0, 0.4393], ["Si", 0.6667, 0.1667, 0.4393], ["Si", 0.8333, 0.5, 0.4393], ["Si", 0.0, 0.8333, 0.4393], ["Si", 0.0, 0.3333, 0.4393], ["C", 1.0, 0.5, 0.4255], ["C", 0.1667, 0.8333, 0.4255], ["C", 0.0, 0.0, 0.4255], ["C", 0.1667, 0.3333, 0.4255], ["C", 0.3333, 0.6667, 0.4255], ["C", 0.3333, 0.1667, 0.4255], ["C", 0.5, 0.5, 0.4255], ["C", 0.6667, 0.8333, 0.4255], ["C", 0.5, 1.0, 0.4255], ["C", 0.6667, 0.3333, 0.4255], ["C", 0.8333, 0.6667, 0.4255], ["C", 0.8333, 0.1667, 0.4255], ["Si", 1.0, 0.5, 0.3836], ["Si", 0.1667, 0.8333, 0.3836], ["Si", 0.0, 0.0, 0.3836], ["Si", 0.1667, 0.3333, 0.3836], ["Si", 0.3333, 0.6667, 0.3836], ["Si", 0.3333, 0.1667, 0.3836], ["Si", 0.5, 0.5, 0.3836], ["Si", 0.6667, 0.8333, 0.3836], ["Si", 0.5, 1.0, 0.3836], ["Si", 0.6667, 0.3333, 0.3836], ["Si", 0.8333, 0.6667, 0.3836], ["Si", 0.8333, 0.1667, 0.3836], ["C", 0.1667, 0.6667, 0.3696], ["C", 0.3333, 0.0, 0.3696], ["C", 0.1667, 0.1667, 0.3696], ["C", 0.3333, 0.5, 0.3696], ["C", 0.5, 0.8333, 0.3696], ["C", 0.5, 0.3333, 0.3696], ["C", 0.6667, 0.6667, 0.3696], ["C", 0.8333, 0.0, 0.3696], ["C", 0.6667, 0.1667, 0.3696], ["C", 0.8333, 0.5, 0.3696], ["C", 0.0, 0.8333, 0.3696], ["C", 0.0, 0.3333, 0.3696], ["H", 0.1667, 0.6667, 0.3459], ["H", 0.3333, 0.0, 0.3459], ["H", 0.1667, 0.1667, 0.3459], ["H", 0.3333, 0.5, 0.3459], ["H", 0.5, 0.8333, 0.3459], ["H", 0.5, 0.3333, 0.3459], ["H", 0.6667, 0.6667, 0.3459], ["H", 0.8333, 0.0, 0.3459], ["H", 0.6667, 0.1667, 0.3459], ["H", 0.8333, 0.5, 0.3459], ["H", 0.0, 0.8333, 0.3459], ["H", 0.0, 0.3333, 0.3459], ["Si", 0.0069, 0.5091, 0.0004], ["Si", 0.1732, 0.8412, 0.9987], ["Si", 0.0039, 0.0031, 0.9998], ["Si", 0.1654, 0.3365, 0.9989], ["Si", 0.3388, 0.6726, 0.9989], ["Si", 0.3327, 0.1728, 0.9991], ["Si", 0.5019, 0.5034, 0.0035], ["Si", 0.6726, 0.837, 0.9991], ["Si", 0.5051, 0.0057, 0.9994], ["Si", 0.6736, 0.3362, 0.9995], ["Si", 0.8334, 0.6647, 0.9996], ["Si", 0.8349, 0.1678, 0.9993], ["C", 0.1731, 0.6742, 0.014], ["C", 0.3376, 0.0072, 0.0133], ["C", 0.168, 0.171, 0.0141], ["C", 0.3341, 0.5024, 0.0135], ["C", 0.5054, 0.838, 0.0133], ["C", 0.5039, 0.3359, 0.0133], ["C", 0.6694, 0.6697, 0.0142], ["C", 0.8371, 0.0029, 0.0139], ["C", 0.6701, 0.1698, 0.0141], ["C", 0.8364, 0.5023, 0.0144], ["C", 0.0017, 0.8339, 0.0131], ["C", 0.0005, 0.3371, 0.0136], ["Si", 0.1679, 0.6684, 0.0554], ["Si", 0.3338, 0.001, 0.0552], ["Si", 0.1666, 0.1672, 0.0555], ["Si", 0.3331, 0.5003, 0.0557], ["Si", 0.5009, 0.8344, 0.0551], ["Si", 0.5006, 0.3333, 0.0557], ["Si", 0.6672, 0.6674, 0.056], ["Si", 0.8339, 0.0007, 0.0554], ["Si", 0.6674, 0.1671, 0.0555], ["Si", 0.834, 0.5003, 0.0557], ["Si", 0.0005, 0.8332, 0.0551], ["Si", 0.9997, 0.3336, 0.0553], ["C", 0.1667, 0.5, 0.0695], ["C", 0.3333, 0.8333, 0.0695], ["C", 0.1667, 1.0, 0.0695], ["C", 0.3333, 0.3333, 0.0695], ["C", 0.5, 0.6667, 0.0695], ["C", 0.5, 0.1667, 0.0695], ["C", 0.6667, 0.5, 0.0695], ["C", 0.8333, 0.8333, 0.0695], ["C", 0.6667, 1.0, 0.0695], ["C", 0.8333, 0.3333, 0.0695], ["C", 0.0, 0.6667, 0.0695], ["C", 0.0, 0.1667, 0.0695], ["Si", 0.1667, 0.5, 0.1114], ["Si", 0.3333, 0.8333, 0.1114], ["Si", 0.1667, 1.0, 0.1114], ["Si", 0.3333, 0.3333, 0.1114], ["Si", 0.5, 0.6667, 0.1114], ["Si", 0.5, 0.1667, 0.1114], ["Si", 0.6667, 0.5, 0.1114], ["Si", 0.8333, 0.8333, 0.1114], ["Si", 0.6667, 1.0, 0.1114], ["Si", 0.8333, 0.3333, 0.1114], ["Si", 0.0, 0.6667, 0.1114], ["Si", 0.0, 0.1667, 0.1114], ["C", 0.1667, 0.6667, 0.1254], ["C", 0.3333, 0.0, 0.1254], ["C", 0.1667, 0.1667, 0.1254], ["C", 0.3333, 0.5, 0.1254], ["C", 0.5, 0.8333, 0.1254], ["C", 0.5, 0.3333, 0.1254], ["C", 0.6667, 0.6667, 0.1254], ["C", 0.8333, 0.0, 0.1254], ["C", 0.6667, 0.1667, 0.1254], ["C", 0.8333, 0.5, 0.1254], ["C", 0.0, 0.8333, 0.1254], ["C", 0.0, 0.3333, 0.1254], ["Si", 0.1667, 0.6667, 0.1672], ["Si", 0.3333, 0.0, 0.1672], ["Si", 0.1667, 0.1667, 0.1672], ["Si", 0.3333, 0.5, 0.1672], ["Si", 0.5, 0.8333, 0.1672], ["Si", 0.5, 0.3333, 0.1672], ["Si", 0.6667, 0.6667, 0.1672], ["Si", 0.8333, 0.0, 0.1672], ["Si", 0.6667, 0.1667, 0.1672], ["Si", 0.8333, 0.5, 0.1672], ["Si", 0.0, 0.8333, 0.1672], ["Si", 0.0, 0.3333, 0.1672], ["C", 1.0, 0.5, 0.181], ["C", 0.1667, 0.8333, 0.181], ["C", 0.0, 0.0, 0.181], ["C", 0.1667, 0.3333, 0.181], ["C", 0.3333, 0.6667, 0.181], ["C", 0.3333, 0.1667, 0.181], ["C", 0.5, 0.5, 0.181], ["C", 0.6667, 0.8333, 0.181], ["C", 0.5, 1.0, 0.181], ["C", 0.6667, 0.3333, 0.181], ["C", 0.8333, 0.6667, 0.181], ["C", 0.8333, 0.1667, 0.181], ["Si", 1.0, 0.5, 0.2229], ["Si", 0.1667, 0.8333, 0.2229], ["Si", 0.0, 0.0, 0.2229], ["Si", 0.1667, 0.3333, 0.2229], ["Si", 0.3333, 0.6667, 0.2229], ["Si", 0.3333, 0.1667, 0.2229], ["Si", 0.5, 0.5, 0.2229], ["Si", 0.6667, 0.8333, 0.2229], ["Si", 0.5, 1.0, 0.2229], ["Si", 0.6667, 0.3333, 0.2229], ["Si", 0.8333, 0.6667, 0.2229], ["Si", 0.8333, 0.1667, 0.2229], ["C", 0.1667, 0.6667, 0.2368], ["C", 0.3333, 0.0, 0.2368], ["C", 0.1667, 0.1667, 0.2368], ["C", 0.3333, 0.5, 0.2368], ["C", 0.5, 0.8333, 0.2368], ["C", 0.5, 0.3333, 0.2368], ["C", 0.6667, 0.6667, 0.2368], ["C", 0.8333, 0.0, 0.2368], ["C", 0.6667, 0.1667, 0.2368], ["C", 0.8333, 0.5, 0.2368], ["C", 0.0, 0.8333, 0.2368], ["C", 0.0, 0.3333, 0.2368], ["H", 0.1667, 0.6667, 0.2605], ["H", 0.3333, 0.0, 0.2605], ["H", 0.1667, 0.1667, 0.2605], ["H", 0.3333, 0.5, 0.2605], ["H", 0.5, 0.8333, 0.2605], ["H", 0.5, 0.3333, 0.2605], ["H", 0.6667, 0.6667, 0.2605], ["H", 0.8333, 0.0, 0.2605], ["H", 0.6667, 0.1667, 0.2605], ["H", 0.8333, 0.5, 0.2605], ["H", 0.0, 0.8333, 0.2605], ["H", 0.0, 0.3333, 0.2605], ["O", 0.8166, 0.6591, 0.7079], ["Y", 0.3746, 0.0598, 0.9309], ["Dy", 0.6491, 0.6769, 0.8617], ["O", 0.6841, 0.3421, 0.9634], ["Y", 0.4294, 0.0974, 0.8069], ["O", 0.6448, 0.8112, 0.6432], ["O", 0.9626, 0.9238, 0.7696], ["O", 0.6554, 0.3439, 0.7214], ["O", 0.9006, 0.3653, 0.8529], ["Y", 0.6231, 0.4734, 0.9334], ["O", 0.4102, 0.5945, 0.7592], ["O", 0.0156, 0.5258, 0.9646], ["O", 0.5086, 0.4892, 0.6433], ["O", 0.8893, 0.739, 0.8479], ["Y", 0.9406, 0.5884, 0.8747], ["Y", 0.1963, 0.6939, 0.9336], ["O", 0.7799, 0.4531, 0.9064], ["Y", 0.9623, 0.8248, 0.675], ["O", 0.9006, 0.0233, 0.9098], ["O", 0.5909, 0.7944, 0.7021], ["O", 0.0036, 0.0036, 0.644], ["Dy", 0.1878, 0.7242, 0.8023], ["O", 0.1818, 0.7191, 0.8541], ["Dy", 0.3582, 0.025, 0.6737], ["Y", 0.1794, 0.9618, 0.7402], ["O", 0.6697, 0.3221, 0.6442], ["O", 0.6873, 0.8387, 0.9634], ["O", 0.2934, 0.6234, 0.7047], ["O", 0.0095, 0.9975, 0.7072], ["Dy", 0.4089, 0.5285, 0.8056], ["O", 0.0928, 0.294, 0.7045], ["Y", 0.1262, 0.9182, 0.8632], ["O", 0.1634, 0.839, 0.6433], ["O", 0.4111, 0.8784, 0.9095], ["O", 0.5103, 0.4993, 0.7061], ["Y", 0.1277, 0.1824, 0.9301], ["Dy", 0.9061, 0.3417, 0.8035], ["O", 0.8221, 0.1496, 0.6425], ["O", 0.4099, 0.6218, 0.8541], ["O", 0.0692, 0.5119, 0.9034], ["O", 0.9493, 0.5797, 0.7906], ["Dy", 0.4374, 0.3236, 0.739], ["Dy", 0.6464, 0.2752, 0.8741], ["O", 0.6853, 0.677, 0.9088], ["Dy", 0.9437, 0.3212, 0.6748], ["O", 0.4912, 0.2728, 0.9076], ["Dy", 0.6658, 0.4717, 0.6756], ["Y", 0.342, 0.266, 0.868], ["O", 0.1811, 0.9402, 0.8102], ["O", 0.9962, 0.5057, 0.7053], ["O", 0.9181, 0.3271, 0.7549], ["Y", 0.8939, 0.826, 0.9309], ["Y", 0.1099, 0.1194, 0.8027], ["O", 0.038, 0.7711, 0.9044], ["Y", 0.4252, 0.8014, 0.7356], ["Dy", 0.8902, 0.1137, 0.8671], ["O", 0.1568, 0.3369, 0.9634], ["Y", 0.6565, 0.9746, 0.932], ["O", 0.0831, 0.0888, 0.8505], ["Dy", 0.8612, 0.5181, 0.7407], ["Dy", 0.6597, 0.6944, 0.7355], ["O", 0.1745, 0.4949, 0.8097], ["Y", 0.9381, 0.1033, 0.7374], ["Y", 0.1567, 0.6637, 0.6743], ["O", 0.8141, 0.6502, 0.9638], ["O", 0.4094, 0.1222, 0.7594], ["O", 0.5149, 0.0155, 0.9634], ["O", 0.6685, 0.9431, 0.7555], ["O", 0.0002, 0.5026, 0.6427], ["O", 0.3224, 0.671, 0.6426], ["O", 0.4931, 0.9954, 0.7072], ["O", 0.15, 0.3366, 0.6442], ["O", 0.0111, 0.004, 0.964], ["Y", 0.8502, 0.7211, 0.7989], ["O", 0.8251, 0.1619, 0.963], ["O", 0.3246, 0.1667, 0.6432], ["Y", 0.4542, 0.6203, 0.6722], ["O", 0.6652, 0.1767, 0.7955], ["O", 0.1905, 0.3253, 0.8878], ["O", 0.3401, 0.6736, 0.9635], ["O", 0.7389, 0.1658, 0.9013], ["Y", 0.1622, 0.4509, 0.7391], ["Y", 0.172, 0.4891, 0.8628], ["O", 0.1712, 0.2499, 0.7589], ["O", 0.429, 0.086, 0.8568], ["O", 0.4343, 0.8832, 0.8111], ["O", 0.2267, 0.7835, 0.7556], ["O", 0.6723, 0.927, 0.8567], ["O", 0.4982, 0.9949, 0.6425], ["O", 0.822, 0.6519, 0.6437], ["O", 0.1628, 0.8505, 0.6985], ["O", 0.5821, 0.4433, 0.8571], ["O", 0.9042, 0.1313, 0.8125], ["Dy", 0.6555, 0.9835, 0.6733], ["O", 0.6919, 0.5561, 0.7659], ["Y", 0.6726, 0.9522, 0.8041], ["Y", 0.1642, 0.1822, 0.6745], ["Y", 0.8765, 0.3531, 0.9339], ["O", 0.2147, 0.0706, 0.9017], ["O", 0.6453, 0.723, 0.8101], ["O", 0.1873, 0.8563, 0.9626], ["O", 0.3288, 0.1854, 0.9631], ["Dy", 0.6506, 0.1542, 0.7414], ["Dy", 0.4341, 0.8568, 0.8616], ["O", 0.314, 0.1602, 0.706], ["O", 0.7965, 0.1433, 0.7057], ["O", 0.3431, 0.2898, 0.8152]]}, "structure_after_r2scan": {"lattice_angstrom": [[9.228, 5.328, 0.0], [-9.228, 5.328, 0.0], [0.0, 0.0, 45.189]], "sites_fractional": [["Si", 0.9973, 0.4988, 0.6065], ["Si", 0.1654, 0.8327, 0.6062], ["Si", 0.9989, 0.9995, 0.6071], ["Si", 0.1621, 0.3329, 0.6076], ["Si", 0.331, 0.6659, 0.6061], ["Si", 0.3311, 0.1662, 0.6063], ["Si", 0.5007, 0.4944, 0.6065], ["Si", 0.662, 0.8262, 0.6066], ["Si", 0.499, 0.9968, 0.6055], ["Si", 0.6651, 0.3263, 0.6073], ["Si", 0.8296, 0.6616, 0.6066], ["Si", 0.8291, 0.1605, 0.6059], ["C", 0.1644, 0.6653, 0.5926], ["C", 0.332, 0.9991, 0.5927], ["C", 0.1644, 0.1668, 0.5931], ["C", 0.3325, 0.4977, 0.5937], ["C", 0.4981, 0.8303, 0.5922], ["C", 0.4995, 0.3291, 0.5926], ["C", 0.6648, 0.6626, 0.5925], ["C", 0.8307, 0.9947, 0.593], ["C", 0.6649, 0.1627, 0.5921], ["C", 0.8305, 0.4962, 0.5929], ["C", 0.9975, 0.8312, 0.5933], ["C", 0.9964, 0.3311, 0.593], ["Si", 0.1661, 0.6665, 0.5508], ["Si", 0.3331, 0.9999, 0.5508], ["Si", 0.1661, 0.1669, 0.5511], ["Si", 0.3331, 0.4993, 0.5513], ["Si", 0.4998, 0.8328, 0.5506], ["Si", 0.5001, 0.3325, 0.5509], ["Si", 0.6664, 0.666, 0.5508], ["Si", 0.8328, 0.9987, 0.551], ["Si", 0.6664, 0.1662, 0.5507], ["Si", 0.8326, 0.4991, 0.551], ["Si", 0.9993, 0.8329, 0.5511], ["Si", 0.9993, 0.3329, 0.551], ["C", 0.1667, 0.5, 0.5369], ["C", 0.3333, 0.8333, 0.5369], ["C", 0.1667, 1.0, 0.5369], ["C", 0.3333, 0.3333, 0.5369], ["C", 0.5, 0.6667, 0.5369], ["C", 0.5, 0.1667, 0.5369], ["C", 0.6667, 0.5, 0.5369], ["C", 0.8333, 0.8333, 0.5369], ["C", 0.6667, 1.0, 0.5369], ["C", 0.8333, 0.3333, 0.5369], ["C", 0.0, 0.6667, 0.5369], ["C", 0.0, 0.1667, 0.5369], ["Si", 0.1667, 0.5, 0.495], ["Si", 0.3333, 0.8333, 0.495], ["Si", 0.1667, 1.0, 0.495], ["Si", 0.3333, 0.3333, 0.495], ["Si", 0.5, 0.6667, 0.495], ["Si", 0.5, 0.1667, 0.495], ["Si", 0.6667, 0.5, 0.495], ["Si", 0.8333, 0.8333, 0.495], ["Si", 0.6667, 1.0, 0.495], ["Si", 0.8333, 0.3333, 0.495], ["Si", 0.0, 0.6667, 0.495], ["Si", 0.0, 0.1667, 0.495], ["C", 0.1667, 0.6667, 0.481], ["C", 0.3333, 0.0, 0.481], ["C", 0.1667, 0.1667, 0.481], ["C", 0.3333, 0.5, 0.481], ["C", 0.5, 0.8333, 0.481], ["C", 0.5, 0.3333, 0.481], ["C", 0.6667, 0.6667, 0.481], ["C", 0.8333, 0.0, 0.481], ["C", 0.6667, 0.1667, 0.481], ["C", 0.8333, 0.5, 0.481], ["C", 0.0, 0.8333, 0.481], ["C", 0.0, 0.3333, 0.481], ["Si", 0.1667, 0.6667, 0.4393], ["Si", 0.3333, 0.0, 0.4393], ["Si", 0.1667, 0.1667, 0.4393], ["Si", 0.3333, 0.5, 0.4393], ["Si", 0.5, 0.8333, 0.4393], ["Si", 0.5, 0.3333, 0.4393], ["Si", 0.6667, 0.6667, 0.4393], ["Si", 0.8333, 0.0, 0.4393], ["Si", 0.6667, 0.1667, 0.4393], ["Si", 0.8333, 0.5, 0.4393], ["Si", 0.0, 0.8333, 0.4393], ["Si", 0.0, 0.3333, 0.4393], ["C", 1.0, 0.5, 0.4255], ["C", 0.1667, 0.8333, 0.4255], ["C", 0.0, 0.0, 0.4255], ["C", 0.1667, 0.3333, 0.4255], ["C", 0.3333, 0.6667, 0.4255], ["C", 0.3333, 0.1667, 0.4255], ["C", 0.5, 0.5, 0.4255], ["C", 0.6667, 0.8333, 0.4255], ["C", 0.5, 1.0, 0.4255], ["C", 0.6667, 0.3333, 0.4255], ["C", 0.8333, 0.6667, 0.4255], ["C", 0.8333, 0.1667, 0.4255], ["Si", 1.0, 0.5, 0.3836], ["Si", 0.1667, 0.8333, 0.3836], ["Si", 0.0, 0.0, 0.3836], ["Si", 0.1667, 0.3333, 0.3836], ["Si", 0.3333, 0.6667, 0.3836], ["Si", 0.3333, 0.1667, 0.3836], ["Si", 0.5, 0.5, 0.3836], ["Si", 0.6667, 0.8333, 0.3836], ["Si", 0.5, 1.0, 0.3836], ["Si", 0.6667, 0.3333, 0.3836], ["Si", 0.8333, 0.6667, 0.3836], ["Si", 0.8333, 0.1667, 0.3836], ["C", 0.1667, 0.6667, 0.3696], ["C", 0.3333, 0.0, 0.3696], ["C", 0.1667, 0.1667, 0.3696], ["C", 0.3333, 0.5, 0.3696], ["C", 0.5, 0.8333, 0.3696], ["C", 0.5, 0.3333, 0.3696], ["C", 0.6667, 0.6667, 0.3696], ["C", 0.8333, 0.0, 0.3696], ["C", 0.6667, 0.1667, 0.3696], ["C", 0.8333, 0.5, 0.3696], ["C", 0.0, 0.8333, 0.3696], ["C", 0.0, 0.3333, 0.3696], ["H", 0.1667, 0.6667, 0.3459], ["H", 0.3333, 0.0, 0.3459], ["H", 0.1667, 0.1667, 0.3459], ["H", 0.3333, 0.5, 0.3459], ["H", 0.5, 0.8333, 0.3459], ["H", 0.5, 0.3333, 0.3459], ["H", 0.6667, 0.6667, 0.3459], ["H", 0.8333, 0.0, 0.3459], ["H", 0.6667, 0.1667, 0.3459], ["H", 0.8333, 0.5, 0.3459], ["H", 0.0, 0.8333, 0.3459], ["H", 0.0, 0.3333, 0.3459], ["Si", 0.0048, 0.5064, 0.0003], ["Si", 0.1708, 0.8393, 0.9987], ["Si", 0.0014, 0.0004, 0.9997], ["Si", 0.1638, 0.3337, 0.9985], ["Si", 0.3374, 0.672, 0.9985], ["Si", 0.3313, 0.1718, 0.9992], ["Si", 0.5001, 0.5027, 0.0086], ["Si", 0.6702, 0.8368, 0.999], ["Si", 0.503, 0.0045, 0.9993], ["Si", 0.6733, 0.3346, 0.9995], ["Si", 0.8307, 0.6614, 0.9997], ["Si", 0.8338, 0.1663, 0.999], ["C", 0.1714, 0.6723, 0.0136], ["C", 0.336, 0.0061, 0.0131], ["C", 0.1663, 0.169, 0.0138], ["C", 0.332, 0.5013, 0.0134], ["C", 0.5034, 0.8368, 0.0131], ["C", 0.5034, 0.3356, 0.0132], ["C", 0.668, 0.6695, 0.0143], ["C", 0.8356, 0.0016, 0.0136], ["C", 0.6688, 0.1682, 0.0139], ["C", 0.8352, 0.5006, 0.0143], ["C", 0.9992, 0.8315, 0.0128], ["C", 0.9999, 0.3355, 0.0132], ["Si", 0.1677, 0.6684, 0.0552], ["Si", 0.3333, 0.0006, 0.0551], ["Si", 0.1657, 0.1664, 0.0553], ["Si", 0.332, 0.5001, 0.0562], ["Si", 0.5006, 0.8345, 0.055], ["Si", 0.5006, 0.3328, 0.0563], ["Si", 0.6675, 0.668, 0.0566], ["Si", 0.8336, 0.0008, 0.0553], ["Si", 0.6676, 0.1669, 0.0554], ["Si", 0.8343, 0.4999, 0.0557], ["Si", 0.0001, 0.8325, 0.055], ["Si", 0.9993, 0.3329, 0.0551], ["C", 0.1667, 0.5, 0.0695], ["C", 0.3333, 0.8333, 0.0695], ["C", 0.1667, 1.0, 0.0695], ["C", 0.3333, 0.3333, 0.0695], ["C", 0.5, 0.6667, 0.0695], ["C", 0.5, 0.1667, 0.0695], ["C", 0.6667, 0.5, 0.0695], ["C", 0.8333, 0.8333, 0.0695], ["C", 0.6667, 1.0, 0.0695], ["C", 0.8333, 0.3333, 0.0695], ["C", 0.0, 0.6667, 0.0695], ["C", 0.0, 0.1667, 0.0695], ["Si", 0.1667, 0.5, 0.1114], ["Si", 0.3333, 0.8333, 0.1114], ["Si", 0.1667, 1.0, 0.1114], ["Si", 0.3333, 0.3333, 0.1114], ["Si", 0.5, 0.6667, 0.1114], ["Si", 0.5, 0.1667, 0.1114], ["Si", 0.6667, 0.5, 0.1114], ["Si", 0.8333, 0.8333, 0.1114], ["Si", 0.6667, 1.0, 0.1114], ["Si", 0.8333, 0.3333, 0.1114], ["Si", 0.0, 0.6667, 0.1114], ["Si", 0.0, 0.1667, 0.1114], ["C", 0.1667, 0.6667, 0.1254], ["C", 0.3333, 0.0, 0.1254], ["C", 0.1667, 0.1667, 0.1254], ["C", 0.3333, 0.5, 0.1254], ["C", 0.5, 0.8333, 0.1254], ["C", 0.5, 0.3333, 0.1254], ["C", 0.6667, 0.6667, 0.1254], ["C", 0.8333, 0.0, 0.1254], ["C", 0.6667, 0.1667, 0.1254], ["C", 0.8333, 0.5, 0.1254], ["C", 0.0, 0.8333, 0.1254], ["C", 0.0, 0.3333, 0.1254], ["Si", 0.1667, 0.6667, 0.1672], ["Si", 0.3333, 0.0, 0.1672], ["Si", 0.1667, 0.1667, 0.1672], ["Si", 0.3333, 0.5, 0.1672], ["Si", 0.5, 0.8333, 0.1672], ["Si", 0.5, 0.3333, 0.1672], ["Si", 0.6667, 0.6667, 0.1672], ["Si", 0.8333, 0.0, 0.1672], ["Si", 0.6667, 0.1667, 0.1672], ["Si", 0.8333, 0.5, 0.1672], ["Si", 0.0, 0.8333, 0.1672], ["Si", 0.0, 0.3333, 0.1672], ["C", 1.0, 0.5, 0.181], ["C", 0.1667, 0.8333, 0.181], ["C", 0.0, 0.0, 0.181], ["C", 0.1667, 0.3333, 0.181], ["C", 0.3333, 0.6667, 0.181], ["C", 0.3333, 0.1667, 0.181], ["C", 0.5, 0.5, 0.181], ["C", 0.6667, 0.8333, 0.181], ["C", 0.5, 1.0, 0.181], ["C", 0.6667, 0.3333, 0.181], ["C", 0.8333, 0.6667, 0.181], ["C", 0.8333, 0.1667, 0.181], ["Si", 1.0, 0.5, 0.2229], ["Si", 0.1667, 0.8333, 0.2229], ["Si", 0.0, 0.0, 0.2229], ["Si", 0.1667, 0.3333, 0.2229], ["Si", 0.3333, 0.6667, 0.2229], ["Si", 0.3333, 0.1667, 0.2229], ["Si", 0.5, 0.5, 0.2229], ["Si", 0.6667, 0.8333, 0.2229], ["Si", 0.5, 1.0, 0.2229], ["Si", 0.6667, 0.3333, 0.2229], ["Si", 0.8333, 0.6667, 0.2229], ["Si", 0.8333, 0.1667, 0.2229], ["C", 0.1667, 0.6667, 0.2368], ["C", 0.3333, 0.0, 0.2368], ["C", 0.1667, 0.1667, 0.2368], ["C", 0.3333, 0.5, 0.2368], ["C", 0.5, 0.8333, 0.2368], ["C", 0.5, 0.3333, 0.2368], ["C", 0.6667, 0.6667, 0.2368], ["C", 0.8333, 0.0, 0.2368], ["C", 0.6667, 0.1667, 0.2368], ["C", 0.8333, 0.5, 0.2368], ["C", 0.0, 0.8333, 0.2368], ["C", 0.0, 0.3333, 0.2368], ["H", 0.1667, 0.6667, 0.2605], ["H", 0.3333, 0.0, 0.2605], ["H", 0.1667, 0.1667, 0.2605], ["H", 0.3333, 0.5, 0.2605], ["H", 0.5, 0.8333, 0.2605], ["H", 0.5, 0.3333, 0.2605], ["H", 0.6667, 0.6667, 0.2605], ["H", 0.8333, 0.0, 0.2605], ["H", 0.6667, 0.1667, 0.2605], ["H", 0.8333, 0.5, 0.2605], ["H", 0.0, 0.8333, 0.2605], ["H", 0.0, 0.3333, 0.2605], ["O", 0.835, 0.659, 0.7068], ["Y", 0.3622, 0.0527, 0.9317], ["Dy", 0.6322, 0.6656, 0.8617], ["O", 0.6791, 0.337, 0.9633], ["Y", 0.4208, 0.0892, 0.8061], ["O", 0.6475, 0.8126, 0.6428], ["O", 0.8958, 0.8803, 0.7678], ["O", 0.6622, 0.3424, 0.7186], ["O", 0.885, 0.3671, 0.8524], ["Y", 0.6109, 0.4597, 0.9332], ["O", 0.3826, 0.5749, 0.7602], ["O", 0.0093, 0.5192, 0.9643], ["O", 0.5115, 0.489, 0.6428], ["O", 0.8715, 0.7261, 0.8474], ["Y", 0.9234, 0.5815, 0.8747], ["Y", 0.1883, 0.6868, 0.9342], ["O", 0.7637, 0.4409, 0.9059], ["Y", 0.9748, 0.8269, 0.6735], ["O", 0.8818, 0.0102, 0.9104], ["O", 0.606, 0.7983, 0.7028], ["O", 0.0064, 0.0046, 0.6438], ["Dy", 0.1758, 0.7202, 0.8008], ["O", 0.167, 0.7155, 0.8531], ["Dy", 0.3654, 0.0293, 0.6729], ["Y", 0.1987, 0.9683, 0.7386], ["O", 0.667, 0.3177, 0.6435], ["O", 0.6833, 0.8352, 0.9632], ["O", 0.301, 0.6186, 0.7039], ["O", 0.012, 0.991, 0.7075], ["Dy", 0.3851, 0.515, 0.8061], ["O", 0.0918, 0.2873, 0.7045], ["Y", 0.1201, 0.9083, 0.8653], ["O", 0.1672, 0.8382, 0.643], ["O", 0.3955, 0.8731, 0.9089], ["O", 0.5289, 0.5089, 0.7047], ["Y", 0.1074, 0.1726, 0.9303], ["Dy", 0.8951, 0.3321, 0.8037], ["O", 0.8217, 0.1488, 0.6421], ["O", 0.3912, 0.6112, 0.8555], ["O", 0.0567, 0.5082, 0.9034], ["O", 0.939, 0.5718, 0.789], ["Dy", 0.4717, 0.3442, 0.738], ["Dy", 0.6305, 0.2647, 0.8734], ["O", 0.6722, 0.6616, 0.9088], ["Dy", 0.949, 0.3189, 0.6739], ["O", 0.4775, 0.2639, 0.9066], ["Dy", 0.6747, 0.4746, 0.6738], ["Y", 0.3221, 0.2539, 0.8675], ["O", 0.172, 0.9365, 0.803], ["O", 0.008, 0.5029, 0.7059], ["O", 0.8985, 0.3186, 0.7546], ["Y", 0.8769, 0.8159, 0.9316], ["Y", 0.0909, 0.1026, 0.803], ["O", 0.0238, 0.7644, 0.9048], ["Y", 0.4297, 0.7901, 0.736], ["Dy", 0.884, 0.1058, 0.8676], ["O", 0.16, 0.336, 0.9629], ["Y", 0.6481, 0.9703, 0.932], ["O", 0.0671, 0.0656, 0.8506], ["Dy", 0.8655, 0.5112, 0.7398], ["Dy", 0.7021, 0.7168, 0.7338], ["O", 0.1571, 0.4887, 0.8106], ["Y", 0.9292, 0.0948, 0.7365], ["Y", 0.1654, 0.6635, 0.6743], ["O", 0.8005, 0.6404, 0.9641], ["O", 0.4226, 0.1295, 0.7585], ["O", 0.5103, 0.0126, 0.9631], ["O", 0.6582, 0.9456, 0.7562], ["O", 0.0011, 0.5038, 0.643], ["O", 0.3271, 0.6689, 0.6425], ["O", 0.4921, 0.9877, 0.7068], ["O", 0.1497, 0.334, 0.6442], ["O", 0.0067, 0.9975, 0.9638], ["Y", 0.8205, 0.6941, 0.799], ["O", 0.8255, 0.1597, 0.9625], ["O", 0.3253, 0.1665, 0.6427], ["Y", 0.4657, 0.6244, 0.672], ["O", 0.6562, 0.1673, 0.798], ["O", 0.1462, 0.2982, 0.8852], ["O", 0.3385, 0.6696, 0.9631], ["O", 0.7275, 0.1592, 0.9007], ["Y", 0.155, 0.4447, 0.7387], ["Y", 0.1515, 0.4816, 0.8625], ["O", 0.1302, 0.2297, 0.7615], ["O", 0.4024, 0.0759, 0.8561], ["O", 0.4229, 0.8756, 0.8115], ["O", 0.2302, 0.7792, 0.7544], ["O", 0.6584, 0.9139, 0.857], ["O", 0.5002, 0.9935, 0.6419], ["O", 0.8254, 0.655, 0.6432], ["O", 0.1747, 0.8552, 0.6976], ["O", 0.5653, 0.4317, 0.856], ["O", 0.8919, 0.1231, 0.8149], ["Dy", 0.6561, 0.9834, 0.6727], ["O", 0.6746, 0.5377, 0.7627], ["Y", 0.6632, 0.943, 0.8049], ["Y", 0.1694, 0.1827, 0.6746], ["Y", 0.8663, 0.3477, 0.9337], ["O", 0.2004, 0.0654, 0.9029], ["O", 0.6209, 0.7035, 0.8108], ["O", 0.1843, 0.8535, 0.9625], ["O", 0.3347, 0.1915, 0.9633], ["Dy", 0.6477, 0.1479, 0.7412], ["Dy", 0.4201, 0.8435, 0.8615], ["O", 0.3232, 0.1658, 0.7059], ["O", 0.7967, 0.1434, 0.7048], ["O", 0.3164, 0.2794, 0.8164]]}, "definitions": "The barrier for holes is the channel's valence edge less the insulator's, and that for electrons is the insulator's conduction edge less the channel's. By our own rule, the glass's valence edge passes over one filled level for every 20 anions, which in oxides usually puts it 0.2 to 0.7 eV under the highest, and with nitrogen can put it further. Its conduction edge passes over up to as many empty levels that are spread over fewer than ten atoms.", "notes_on_the_results": {"caveats": ["Half or more of this design's stacks partly crystallised, so its mean barriers aren't those of a wholly amorphous insulator."]}, "run_times": ["r²SCAN and HSE06 on the channel's crystal in our DFT code (8 atoms): 8 s on 16 vCPUs (Intel Xeon).", "melt, quench and vibrations of the glass with PET-MAD, 6 runs (100 atoms): 1,323 to 1,391 s each on 4 vCPUs (AMD EPYC, Intel Xeon).", "r²SCAN relaxation of the glass in our DFT code, 6 runs (100 atoms): 88 to 778 s each on 16 vCPUs (AMD EPYC, Intel Xeon).", "levels of the glass in our DFT code, once with HSE06 and twice with dielectric-dependent PBE0, 6 runs (100 atoms): 237 to 447 s each on 16 vCPUs (AMD EPYC, Intel Xeon).", "melt and quench of the insulator on the channel with PET-MAD, 10 runs (275 atoms): 742 to 2,177 s each on 16 vCPUs (AMD EPYC, Intel Xeon).", "r²SCAN relaxation of the stack in our DFT code, 10 runs (371 atoms): 262 to 1,004 s each on 16 vCPUs (AMD EPYC, Intel Xeon)."]}